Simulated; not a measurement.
{"subject": "Diffusion of one Ru adatom on one layer of pseudomorphic Pt on Ir(111)", "series": ["Adatoms on one layer of pseudomorphic Pt on Ir(111), in which the adatom changes", "Ru adatoms on Ir(111), with a pseudomorphic cap beneath them, in which the cap changes"], "substrate": "The cell has Ir₄₈Pt₁₆ and one adatom, in 10.84 × 10.84 Å at 60°, and is 22.1 Å high. It was cut from the fcc crystal (a = 3.834 Å in r²SCAN+rVV10), with close-packed rows along x, and its lowest 32 atoms are held. The added element's arrangement is a chosen model, begun on the sites that continue the metal's own stacking, and wasn't compared with others, such as mixed, clustered or misfitted ones. The clean slab was relaxed in each semilocal method, also from one random shake, which found nothing lower by over 0.02 eV. No other reconstruction was tried, whatever the real face does.", "method": {"r²SCAN+rVV10": "Plane-wave PAW in the DFT code, with a cutoff of 570 eV (the middle of a smooth one), 3 × 3 k-points centred on Γ, Gaussian smearing of 0.15 eV extrapolated to zero, and a dipole correction. Spin is collinear, with a free moment. Each site and saddle is converged to 0.03 eV/Å on DFT's own forces, and each saddle's DFT curvature along its path is negative or nearly zero, unless a doubt says otherwise. Forces had an SCF tolerance of 1e-6 eV an atom, which is looser than the default. Each energy had the default, and the program's search for lower electronic states.", "PBEsol": "Converged in the same way at its own lattice constant (-0.1%), with a cutoff of 420 eV. Its points began at r²SCAN+rVV10's, and it had no search of its own for other sites or paths.", "RPBE": "Converged in the same way at its own lattice constant (+1.4%), with a cutoff of 420 eV. Its points began at r²SCAN+rVV10's, and it had no search of its own for other sites or paths.", "search": "The learned potential PET-MAD-S v1.6.0 and then PET-OMat-S v1.0.0, corrected to this case's 11 r²SCAN+rVV10 points, proposed the structures. From 6 unlike places it found 2 sites and traced 2 paths between sites, and 4 exchanges with one surface atom, of which DFT followed the lowest if it came within about 0.6 eV of the hops. Every energy here is DFT's, but which sites a saddle joins, and the stability of each point in other directions, rest on that corrected potential. An exchange that DFT didn't follow can still end far below the adatom's lowest site.", "left_out": "The energies have no zero-point or thermal part, and no spin–orbit coupling. The cell is neutral, and the surface has no defects but those named."}, "known_errors": ["No measurement on a strained, capped, alloyed or partly covered metal was compared. Against 87 measured barriers on flat faces, mostly of metals, r²SCAN+rVV10's median error is 26% (0.08 eV), more often too high than too low, which misses our mark of 20%. Between cases that share an adatom or a substrate and differ by over 0.1 eV, it has the right order in 169 of 186 pairs, with a mean error of 47% of the mean difference. The measurements have errors too, and those of different laboratories sometimes differ severalfold. On the 67 that all three have, the median errors are 25% in r²SCAN+rVV10, 26% in PBEsol and 19% in RPBE.", "Against 26 measured adsorption energies of metal atoms, nearly all on metals, r²SCAN+rVV10's median error is 26% (0.53 eV; always guessing the measured median gives 15%), and it binds too strongly in 21. That misses our mark of 10%.", "A harder search from other starts, begun on another potential, was made for 24 random cases of this sort. It changed none of 31 barriers by over 0.03 eV, and 2 more had a value in only one of the searches. Rearranged structures are only met by chance, and it met one over 0.1 eV below the usual search's lowest in 1 of those cases. In one its lowest site was 1.6 eV (20%) higher.", "In 15 random cases on flat metals, two more layers with a finer k-mesh and more vacuum changed barriers by a mean of 0.01 eV (2% of their mean size) and at most 0.03 eV, and adsorption energies by a mean of 0.04 eV (1% or less of their mean size) and at most 0.14 eV. In 1 case the larger cell gave no barrier. In one more the two cells' lowest sites were unlike structures, 2.8 eV apart.", "In 11 random cases on flat metals, a wider cell changed barriers by a mean of 0.01 eV (3% of their mean size) and at most 0.07 eV, and adsorption energies by a mean of 0.04 eV (1% of their mean size) and at most 0.11 eV. In one more the two cells' lowest sites were unlike structures, 1.1 eV apart."], "meanings": "An adsorption energy is from the clean slab and the free atom, and is negative where the atom binds. A barrier for hopping is the highest saddle on the lowest route that was found from the adatom's lowest site to a copy of it, less that site's energy. A structure counts as rearranged, and not as a site, if an atom of the slab has left its place, or if the adatom lies over 2 Å below where it would touch the slab from above (by covalent radii).", "energies_eV": {"barrier for hopping, in the easiest direction": {"r²SCAN+rVV10": 0.15, "PBEsol": 0.169, "RPBE": 0.154}, "adsorption energy": {"r²SCAN+rVV10": -4.042, "PBEsol": -4.576, "RPBE": -3.293}}, "agreement_between_methods": ["The barrier for hopping spans 0.019 eV among these 3 methods, or 12% of their mean size.", "The adsorption energy spans 1.283 eV among these 3 methods, or 32% of their mean size.", "They agree on the sign of each energy that more than one of them gives."], "rates_per_second": {"about": "At 25, 100, 250 and 400 °C, for crossing one copy of that saddle from the site that its barrier counts from, by transition-state theory with no tunnelling or recrossing. Every method takes r²SCAN+rVV10's prefactors, which treat the adatom alone, on a held slab, as a quantum harmonic oscillator. The prefactors haven't been checked against measurements, and an error of 0.1 eV in a barrier changes a rate 49-fold at 25 °C and 5.6-fold at 400 °C.", "hopping, in the easiest direction": {"prefactor": "1.8e12, 1.8e12, 1.8e12, 1.8e12 (from vibrations of 2.5, 2.5 and 5.4 THz at the site, and 3.5 and 5.5 THz across the saddle)", "note": "The barrier is under 3 kT from 400 °C in r²SCAN+rVV10, PBEsol and RPBE. The motion is then no longer by separate hops, and the rate is only a scale.", "r²SCAN+rVV10": "5.3e9, 1.7e10, 6.6e10, 1.4e11", "PBEsol": "2.5e9, 9.5e9, 4.3e10, 9.9e10", "RPBE": "4.6e9, 1.5e10, 6.0e10, 1.3e11", "fastest_over_slowest": "2.1, 1.8, 1.5, 1.4"}}, "routes_in_r²SCAN+rVV10": {"barrier for hopping, in the easiest direction": "Routes of this height span the whole plane. On the corrected potential one of them has 2 moves, of 1.6 and 1.6 Å, and advances by (-1.4, -2.4) Å."}, "sites_and_saddles_in_r²SCAN+rVV10": {"lowest site": {"place": "an fcc hollow (above no atom of the second layer)", "nearest_neighbours_A": "3 Pt at 2.54", "height_over_the_clean_slab's_outermost_atom_A": 1.98, "most_displaced_atom_of_the_slab": "Pt, by 0.06 Å", "adatom's_Bader_charge_e": 0.5, "adatom's_Hirshfeld_moment_muB": 2.9, "cell's_moment_muB": 3.22, "change_in_the_work_function_eV": -0.82, "atoms_around_the_adatom_A": "Ru 0.00 0.00 0.00; Pt -1.40 -0.81 -1.95; Pt 0.00 1.62 -1.95; Pt 1.40 -0.81 -1.95; Pt -2.72 1.57 -1.98; Pt 0.00 -3.14 -1.98; Pt 2.72 1.57 -1.98"}, "saddle of the hop": {"energy_over_the_lowest_site_eV": 0.15, "place": "a bridge", "nearest_neighbours_A": "2 Pt at 2.48, 1 Pt at 2.96", "height_over_the_clean_slab's_outermost_atom_A": 1.99, "most_displaced_atom_of_the_slab": "Pt, by 0.10 Å", "adatom's_Bader_charge_e": 0.5, "adatom's_Hirshfeld_moment_muB": 2.92, "cell's_moment_muB": 3.27, "change_in_the_work_function_eV": -0.81, "adatom's_rough_share_of_the_motion_along_the_path": 0.97, "atoms_around_the_adatom_A": "Ru 0.00 0.00 0.00; Pt 1.45 0.06 -2.01; Pt -1.45 0.06 -2.01; Pt 0.00 -2.26 -1.92; Pt 0.00 2.37 -1.92; Pt 2.73 -2.31 -1.99; Pt -2.73 -2.31 -1.99; Pt -2.73 2.43 -1.99; Pt 2.73 2.43 -1.99"}, "other site 1": {"energy_over_the_lowest_site_eV": 0.046, "place": "an hcp hollow (above an atom of the second layer)", "nearest_neighbours_A": "3 Pt at 2.54", "height_over_the_clean_slab's_outermost_atom_A": 1.98, "most_displaced_atom_of_the_slab": "Pt, by 0.06 Å", "adatom's_Bader_charge_e": 0.51, "adatom's_Hirshfeld_moment_muB": 2.97, "cell's_moment_muB": 3.54, "change_in_the_work_function_eV": -0.82, "atoms_around_the_adatom_A": "Ru 0.00 0.00 0.00; Pt -1.40 0.81 -1.96; Pt 1.40 0.81 -1.96; Pt 0.00 -1.62 -1.96; Pt 0.00 3.14 -1.97; Pt 2.72 -1.57 -1.97; Pt -2.72 -1.57 -1.97"}}, "clean_surface": {"work_function_eV": {"r²SCAN+rVV10": 5.59, "PBEsol": 5.6, "RPBE": 5.33}, "top_layer's_d_band_centre_from_the_Fermi_level_eV": {"r²SCAN+rVV10": {"Pt": -2.83}}}, "free_atom": {"moment_muB": {"r²SCAN+rVV10": 4.0, "PBEsol": 4.0, "RPBE": 4.0}}, "run_times": ["r²SCAN+rVV10 relaxation of a bulk metal in the DFT code (1 atoms): 12 s on 8 vCPUs (AMD EPYC).", "r²SCAN+rVV10 relaxation of a clean slab (64 atoms): 517 s on 16 vCPUs (AMD EPYC).", "search for sites and paths on the learned potential PET-MAD-S v1.6.0 (65 atoms): 222 s on 8 vCPUs (AMD EPYC).", "r²SCAN+rVV10 single points that steer the search in the DFT code, 2 runs (65 atoms): 362 to 656 s each on 16 vCPUs (AMD EPYC, Intel Xeon).", "search for sites and paths on the learned potential PET-OMat-S v1.0.0, corrected to the DFT points so far, 3 runs (65 atoms): 39 to 149 s each on 8 vCPUs (AMD EPYC, Intel Xeon).", "r²SCAN+rVV10 points that settle a minimum, and its search for lower states, in the DFT code, 2 runs (65 atoms): 464 to 574 s each on 16 vCPUs (AMD EPYC).", "r²SCAN+rVV10 points that settle a saddle, and its search for lower states, in the DFT code (65 atoms): 729 s on 16 vCPUs (AMD EPYC).", "r²SCAN+rVV10 single point of a clean slab, with the search for lower states, in the DFT code (64 atoms): 705 s on 16 vCPUs (AMD EPYC).", "r²SCAN+rVV10 states of a free atom in the DFT code (1 atoms): 60 s on 8 vCPUs (AMD EPYC).", "r²SCAN+rVV10 single points for the adatom's vibrations in the DFT code, 2 runs (65 atoms): 837 to 2,608 s each on 16 vCPUs (AMD EPYC, Intel Xeon).", "PBEsol relaxation of a bulk metal in the DFT code (1 atoms): 8 s on 8 vCPUs (AMD EPYC).", "PBEsol relaxation of a clean slab, 2 runs (64 atoms): 18 to 175 s each on 16 vCPUs (AMD EPYC).", "PBEsol single point of a clean slab, with the search for lower states, in the DFT code (64 atoms): 294 s on 16 vCPUs (AMD EPYC).", "PBEsol states of a free atom in the DFT code (1 atoms): 14 s on 8 vCPUs (AMD EPYC).", "PBEsol points that settle a minimum, and its search for lower states, in the DFT code, 2 runs (65 atoms): 358 to 363 s each on 16 vCPUs (Intel Xeon, Intel Xeon 6975P-C).", "PBEsol points that settle a saddle, and its search for lower states, in the DFT code (65 atoms): 542 s on 16 vCPUs (AMD EPYC 9755).", "RPBE relaxation of a bulk metal in the DFT code (1 atoms): 9 s on 8 vCPUs (AMD EPYC).", "RPBE relaxation of a clean slab, 2 runs (64 atoms): 16 to 211 s each on 16 vCPUs (AMD EPYC).", "RPBE single point of a clean slab, with the search for lower states, in the DFT code (64 atoms): 205 s on 16 vCPUs (AMD EPYC).", "RPBE states of a free atom in the DFT code (1 atoms): 16 s on 8 vCPUs (AMD EPYC).", "RPBE points that settle a minimum, and its search for lower states, in the DFT code, 2 runs (65 atoms): 333 to 424 s each on 16 vCPUs (Intel Xeon).", "RPBE points that settle a saddle, and its search for lower states, in the DFT code (65 atoms): 576 s on 16 vCPUs (AMD EPYC)."]}